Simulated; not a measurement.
{"material": "amorphous SiO₂/largely crystalline HfO₂ with an oxide layer of 50% Dy and 50% Zr, at 10.9×10¹⁴ cations/cm²", "family": "thinner and thicker dipole layers between amorphous silica and largely crystalline hafnia", "design": {"dopant": "Dy", "codopant": "Zr", "share": 50, "cations": 12}, "added_cations_1e14_per_cm2": {"Dy": 5.44, "Zr": 5.44}, "method": "Learned potentials made this structure. NEP89 quenched the two films, and PET-MAD relaxed them, and then, with every mass set to 25 u, melted the middle of the stack at 5000 K, held it at 3200 K for 4.5 ps, cooled it to 1400 K in 9 ps and then to 100 K, and relaxed it. r²SCAN in our DFT code at 500 eV (PAW, Γ point, dipole correction) then relaxed it for up to 12 steps, towards 0.12 eV/Å. Atoms tagged 0 stayed where the potentials put them, and those tagged 2 moved as one body. The undoped stacks' and crystalline oxides' values were calculated beforehand in our DFT code, with the same PAW files. A threshold shift is the vacuum step of a blank, which is the same stack with a layer of HfO₂, less this stack's. The learned potential is poor for open 4f shells, so it melted Y in place of Dy, and only the DFT relaxation tells the two apart. There Dy is trivalent, with its 4f electrons held in the core, so their levels are left out of the gap. The blank's layer has as many cations as this one. What HSE06 adds to the blank is taken from a blank with eight. No cell was tested for whether bonds still join the silica to the hafnia.", "check_against_measurements": "At this dose the method failed its check. With La, Al and Y, mean shifts from the blank were 0.37 V off, where predicting no shift gives 0.29, though the three came out in the measured order. From the stack with no layer, which wasn't the check's zero, they were 0.20 V off. The measured values were interpolated or scaled from other doses, and the other elements and quantities are unchecked at this one. Measured with Dy alone, in other stacks: about −0.25 V from a 1 nm cap, of which an unknown share reached the interface (Van Elshocht et al., Journal of Vacuum Science and Technology B 27, 209, 2009). No measured shift was compared for Zr.", "limits": "There is no silicon channel, gate metal or fixed charge, and the layer was put at the interface by hand. The potentials have no explicit long-range electrostatics. PET-MAD's energies favour large dipoles more than r²SCAN's do, so it probably exaggerates differences between layers. The slab's free faces can set its gap. The melt's height is fixed by an assumed volume for each oxide, which the added thickness mostly repeats.", "note": "This is one small glass. Its step scatters from glass to glass by 0.6 to 1.2 V, depending on the layer, so only the mean of many is a prediction. A state's shares are as our DFT code divides it among the atoms, and another division would give other shares.", "caution": "Some of these results are doubtful; see the notes after them.", "zero_of_the_shifts": "The blank only adds HfO₂ to HfO₂, which should shift nothing, yet its vacuum step lies 0.41 ± 0.05 V from that of the stack with no layer, for an unknown cause. So the zero of these shifts is unsure by about that much, and those from the blank were mostly more negative than the measured ones. This layer's mean shift is negative from the blank and positive from the stack with no layer, so the calculation doesn't show which way it moves a threshold.", "threshold_shift_of_all_cells_V": {"mean": -0.297, "standard_error": 0.068, "cells": 128, "mean_from_the_stack_with_no_layer": 0.113}, "r2SCAN": {"vacuum_step_hafnia_less_silica_eV": -0.72, "slab_gap_eV": 3.8, "highest_filled_state_shares": {"Si": 0.0, "O": 0.95, "Hf": 0.04, "Dy": 0.0, "Zr": 0.0}, "lowest_empty_state_shares": {"Si": 0.02, "O": 0.46, "Hf": 0.09, "Dy": 0.15, "Zr": 0.29}, "threshold_shift_V": -1.216, "largest_force_left_eV_per_angstrom": 0.078, "dopants": {"Dy": {"effective_coordination_number": 5.56, "oxygen_bond_angstrom": 2.276, "share_of_its_oxygens_on_Si": 0.34, "share_of_its_oxygens_on_Hf": 0.47}, "Zr": {"effective_coordination_number": 5.17, "oxygen_bond_angstrom": 2.078, "share_of_its_oxygens_on_Si": 0.33, "share_of_its_oxygens_on_Hf": 0.44}}, "Si_O_Si_bridges": 41, "oxygens_on_one_Si": 14, "O_O_bonds": 0}, "structure_from_the_learned_potentials": {"cell_angstrom": [10.5, 10.5, 31.0], "elements": "Si O Si Si Si O O Si O O Si O O O O O Si O Si O O O O Si O Si Si O O O O Si O O O Si Si Si O O O Si Si Si Si O Si O O O O O O Si O O Si O O O O O O O O O Si O O Si O O Hf Hf O O O O Hf O Hf O O O O O O O Hf O O O O Hf Hf O O O Hf Hf O O Hf Hf O O O Hf O O O O O O O Hf Hf O Hf O O O O O O O O Hf O Hf O Hf Hf O O Hf O Hf O Hf O Hf Hf O Dy Dy O O O Dy Dy O O Zr O O O O O O O Dy O Zr O O Dy O O Zr Zr O Zr Zr O O O", "tags": "000101000001100001110101011000110100001110110110101011000011010011101011212221211122111211212222122122212211221122212211112211121211211221221111111111111111111111111111111111111", "positions_angstrom": [[4.517, 4.554, 6.403], [3.075, 4.313, 7.096], [4.161, 9.939, 6.42], [5.835, 7.076, 13.328], [8.043, 7.101, 6.486], [4.148, 0.984, 10.446], [4.951, 3.144, 5.747], [3.866, 0.668, 8.901], [1.1, 3.578, 8.763], [8.564, 9.489, 8.852], [5.426, 1.963, 6.764], [7.454, 10.319, 11.037], [9.174, 3.81, 13.337], [9.339, 2.092, 8.491], [1.422, 2.11, 6.656], [8.844, 5.83, 5.889], [1.598, 0.598, 7.236], [9.436, 6.33, 13.238], [3.589, 9.149, 13.246], [7.308, 7.74, 13.78], [9.036, 8.365, 6.548], [5.008, 3.668, 10.937], [6.899, 2.22, 7.329], [4.835, 4.746, 15.109], [2.257, 0.732, 8.715], [6.089, 4.875, 11.043], [8.88, 9.687, 10.526], [7.51, 6.721, 7.983], [4.508, 1.939, 8.118], [8.569, 0.456, 6.594], [0.415, 4.626, 14.874], [8.896, 7.867, 13.175], [5.689, 4.797, 7.51], [7.644, 3.724, 17.966], [2.621, 10.382, 6.201], [6.006, 6.187, 8.282], [9.541, 4.578, 6.605], [8.461, 1.982, 7.11], [2.878, 8.289, 14.401], [5.841, 5.905, 9.836], [10.235, 0.009, 10.817], [9.264, 9.726, 7.384], [4.608, 2.184, 11.491], [10.366, 8.345, 15.915], [1.624, 3.633, 7.21], [1.479, 1.585, 14.113], [7.266, 0.754, 12.358], [5.227, 0.574, 5.949], [5.099, 6.24, 14.512], [0.638, 4.596, 6.346], [5.882, 1.592, 12.258], [5.017, 7.252, 7.561], [9.835, 8.595, 14.31], [9.469, 5.127, 14.291], [9.304, 4.631, 8.238], [4.519, 5.859, 5.412], [5.155, 7.275, 5.935], [0.322, 10.137, 7.429], [0.253, 6.802, 16.44], [1.111, 9.309, 16.294], [6.736, 7.377, 5.551], [5.663, 4.869, 16.534], [4.384, 8.617, 5.514], [4.37, 9.854, 8.06], [8.413, 5.09, 15.523], [9.964, 3.481, 10.743], [8.741, 3.368, 11.82], [8.979, 3.137, 6.088], [4.044, 0.099, 13.908], [10.008, 3.449, 9.123], [3.295, 2.312, 12.411], [7.556, 4.192, 11.119], [3.578, 2.921, 24.068], [1.763, 6.532, 21.4], [8.822, 1.51, 23.582], [3.58, 1.549, 25.542], [1.831, 4.039, 23.766], [3.583, 2.643, 21.798], [0.08, 2.924, 24.063], [7.059, 2.68, 21.879], [5.434, 1.126, 21.412], [1.576, 5.056, 19.85], [5.327, 1.51, 23.582], [3.576, 6.808, 25.513], [5.533, 3.363, 14.555], [0.012, 0.157, 21.62], [8.967, 5.072, 19.745], [1.834, 9.296, 23.754], [5.312, 6.322, 21.47], [3.445, 4.61, 18.124], [7.079, 4.369, 25.586], [8.999, 2.447, 20.022], [3.575, 4.366, 25.588], [0.082, 8.179, 24.034], [5.327, 5.517, 25.152], [8.827, 4.036, 23.771], [1.113, 2.93, 16.88], [3.585, 9.605, 25.572], [8.832, 0.254, 25.16], [0.021, 9.336, 20.06], [5.327, 4.037, 23.776], [0.081, 4.369, 25.581], [7.082, 8.175, 24.038], [3.326, 3.798, 19.978], [0.078, 6.809, 25.506], [5.324, 6.764, 23.56], [5.383, 4.719, 19.776], [8.845, 6.554, 21.384], [5.336, 9.293, 23.757], [1.831, 6.768, 23.556], [4.927, 7.432, 19.758], [7.131, 5.317, 21.512], [7.076, 1.551, 25.543], [0.083, 9.606, 25.572], [0.081, 1.55, 25.533], [8.645, 1.061, 21.587], [3.583, 8.176, 24.036], [7.076, 6.809, 25.514], [7.237, 3.75, 20.074], [3.63, 0.079, 21.722], [6.382, 1.529, 16.647], [3.902, 1.916, 19.104], [8.823, 6.765, 23.556], [7.086, 9.606, 25.577], [0.018, 5.385, 21.812], [3.563, 7.837, 21.916], [1.741, 7.901, 19.922], [1.83, 5.517, 25.144], [1.865, 10.377, 20.019], [7.076, 2.923, 24.069], [0.171, 2.664, 22.03], [5.121, 0.679, 18.06], [8.828, 5.517, 25.147], [8.913, 2.065, 15.98], [7.041, 7.825, 21.584], [5.334, 0.255, 25.161], [1.835, 1.512, 23.58], [0.036, 3.872, 20.46], [8.831, 9.294, 23.755], [1.834, 0.255, 25.158], [10.391, 0.181, 18.439], [1.876, 1.257, 21.529], [3.485, 9.115, 20.272], [8.508, 10.114, 20.078], [7.141, 9.594, 15.656], [1.902, 1.072, 18.078], [6.078, 5.872, 12.296], [8.898, 8.472, 16.647], [3.519, 5.337, 21.439], [1.916, 5.19, 16.659], [8.78, 6.343, 17.684], [3.506, 9.764, 18.19], [8.964, 8.38, 11.636], [4.937, 6.042, 18.114], [10.484, 7.932, 21.848], [6.967, 0.118, 22.046], [5.146, 9.188, 16.087], [8.46, 1.84, 12.119], [6.824, 7.039, 18.146], [4.933, 8.296, 12.792], [3.416, 6.924, 17.044], [8.44, 1.146, 18.259], [9.045, 7.684, 19.598], [3.602, 1.885, 14.568], [3.549, 1.211, 16.432], [7.427, 0.085, 13.783], [1.524, 0.745, 11.802], [1.563, 2.536, 19.886], [2.578, 9.512, 12.051], [7.168, 3.286, 16.123], [7.01, 8.673, 19.568], [6.424, 1.822, 19.552], [3.244, 8.783, 16.305], [0.175, 2.618, 15.229], [3.284, 4.296, 15.169], [5.371, 10.018, 19.954], [6.969, 9.97, 17.956]]}, "structure_after_r2SCAN": {"cell_angstrom": [10.5, 10.5, 31.0], "elements": "Si O Si Si Si O O Si O O Si O O O O O Si O Si O O O O Si O Si Si O O O O Si O O O Si Si Si O O O Si Si Si Si O Si O O O O O O Si O O Si O O O O O O O O O Si O O Si O O Hf Hf O O O O Hf O Hf O O O O O O O Hf O O O O Hf Hf O O O Hf Hf O O Hf Hf O O O Hf O O O O O O O Hf Hf O Hf O O O O O O O O Hf O Hf O Hf Hf O O Hf O Hf O Hf O Hf Hf O Dy Dy O O O Dy Dy O O Zr O O O O O O O Dy O Zr O O Dy O O Zr Zr O Zr Zr O O O", "tags": "000101000001100001110101011000110100001110110110101011000011010011101011212221211122111211212222122122212211221122212211112211121211211221221111111111111111111111111111111111111", "positions_angstrom": [[4.517, 4.554, 6.403], [3.075, 4.313, 7.096], [4.161, 9.939, 6.42], [5.453, 7.055, 13.172], [8.043, 7.101, 6.486], [4.191, 0.961, 10.422], [4.951, 3.144, 5.747], [3.866, 0.668, 8.901], [1.1, 3.578, 8.763], [8.564, 9.489, 8.852], [5.426, 1.963, 6.764], [7.23, 10.429, 10.846], [8.722, 3.845, 13.221], [9.339, 2.092, 8.491], [1.422, 2.11, 6.656], [8.844, 5.83, 5.889], [1.598, 0.598, 7.236], [8.999, 6.362, 13.09], [3.262, 9.192, 12.961], [6.884, 7.757, 13.69], [9.036, 8.365, 6.548], [4.804, 3.723, 10.798], [6.899, 2.22, 7.329], [4.262, 4.768, 14.865], [2.257, 0.732, 8.715], [5.933, 4.868, 10.964], [8.669, 9.713, 10.491], [7.51, 6.721, 7.983], [4.508, 1.939, 8.118], [8.569, 0.456, 6.594], [-0.084, 4.639, 14.721], [8.464, 7.899, 13.062], [5.689, 4.797, 7.51], [7.019, 3.676, 17.675], [2.621, 10.382, 6.201], [6.006, 6.187, 8.282], [9.541, 4.578, 6.605], [8.461, 1.982, 7.11], [2.39, 8.402, 14.06], [5.753, 5.981, 9.824], [10.02, -0.004, 10.834], [9.264, 9.726, 7.384], [4.463, 2.246, 11.411], [9.831, 8.395, 15.763], [1.624, 3.633, 7.21], [1.088, 1.647, 13.817], [7.07, 0.796, 12.214], [5.227, 0.574, 5.949], [4.53, 6.243, 14.232], [0.638, 4.596, 6.346], [5.776, 1.773, 12.204], [5.017, 7.252, 7.561], [9.419, 8.631, 14.152], [8.988, 5.18, 14.157], [9.304, 4.631, 8.238], [4.519, 5.859, 5.412], [5.155, 7.275, 5.935], [0.322, 10.137, 7.429], [-0.319, 6.845, 16.259], [0.59, 9.358, 16.116], [6.736, 7.377, 5.551], [5.113, 4.887, 16.267], [4.384, 8.617, 5.514], [4.37, 9.854, 8.06], [7.88, 5.15, 15.331], [9.86, 3.486, 10.733], [8.532, 3.339, 11.687], [8.979, 3.137, 6.088], [3.683, 0.155, 13.628], [10.008, 3.449, 9.123], [3.069, 2.375, 12.198], [7.372, 4.122, 10.91], [2.85, 2.963, 23.726], [1.067, 6.551, 21.049], [8.093, 1.552, 23.241], [2.852, 1.59, 25.2], [1.102, 4.081, 23.424], [2.865, 2.669, 21.479], [-0.649, 2.966, 23.721], [6.334, 2.7, 21.54], [4.698, 1.157, 21.08], [0.874, 5.067, 19.439], [4.598, 1.552, 23.24], [2.847, 6.85, 25.171], [4.974, 3.395, 14.297], [-0.693, 0.193, 21.289], [8.26, 5.095, 19.423], [1.105, 9.337, 23.412], [4.618, 6.324, 21.154], [2.884, 4.543, 17.819], [6.35, 4.411, 25.245], [8.308, 2.462, 19.721], [2.846, 4.408, 25.246], [-0.647, 8.22, 23.692], [4.598, 5.559, 24.81], [8.098, 4.078, 23.429], [0.548, 2.866, 16.573], [2.856, 9.646, 25.23], [8.103, 0.296, 24.818], [-0.685, 9.357, 19.747], [4.598, 4.078, 23.434], [-0.648, 4.411, 25.239], [6.353, 8.217, 23.696], [2.617, 3.792, 19.655], [-0.651, 6.85, 25.164], [4.596, 6.806, 23.218], [4.72, 4.741, 19.503], [8.149, 6.574, 21.071], [4.607, 9.335, 23.415], [1.102, 6.81, 23.214], [4.243, 7.438, 19.437], [6.45, 5.337, 21.222], [6.347, 1.592, 25.202], [-0.646, 9.648, 25.23], [-0.648, 1.592, 25.191], [7.916, 1.07, 21.267], [2.854, 8.218, 23.694], [6.347, 6.851, 25.173], [6.548, 3.769, 19.767], [2.918, 0.093, 21.4], [5.82, 1.518, 16.311], [3.227, 1.879, 18.875], [8.094, 6.807, 23.215], [6.357, 9.647, 25.236], [-0.668, 5.409, 21.453], [2.847, 7.851, 21.571], [1.044, 7.905, 19.576], [1.102, 5.559, 24.803], [1.173, 10.368, 19.698], [6.347, 2.964, 23.727], [-0.513, 2.708, 21.688], [4.494, 0.733, 17.77], [8.1, 5.558, 24.805], [8.377, 2.11, 15.693], [6.329, 7.841, 21.259], [4.605, 0.296, 24.819], [1.106, 1.554, 23.239], [-0.658, 3.886, 20.112], [8.102, 9.336, 23.413], [1.105, 0.296, 24.816], [9.711, 0.19, 18.127], [1.159, 1.269, 21.194], [2.802, 9.129, 19.942], [7.811, 10.139, 19.768], [6.575, 9.604, 15.436], [1.256, 0.994, 17.754], [5.929, 5.804, 12.262], [8.341, 8.539, 16.441], [2.802, 5.355, 21.084], [1.304, 5.16, 16.465], [8.161, 6.376, 17.429], [2.892, 9.769, 17.854], [8.575, 8.396, 11.53], [4.329, 6.036, 17.832], [9.778, 7.965, 21.52], [6.232, 0.144, 21.717], [4.586, 9.057, 15.771], [8.352, 1.804, 12.036], [6.187, 7.062, 17.856], [4.59, 8.273, 12.571], [2.809, 6.856, 16.727], [7.79, 1.182, 17.95], [8.364, 7.712, 19.303], [3.156, 1.939, 14.352], [3.039, 1.246, 16.19], [7.166, 0.017, 13.579], [1.317, 0.793, 11.633], [0.861, 2.532, 19.536], [2.38, 9.543, 11.668], [6.617, 3.29, 15.82], [6.32, 8.698, 19.27], [5.748, 1.845, 19.216], [2.686, 8.722, 16.009], [-0.356, 2.594, 14.906], [2.724, 4.297, 14.943], [4.685, 10.031, 19.646], [6.306, 9.998, 17.669]]}, "notes_on_the_results": {"known_limit": "Where our DFT code holds a lanthanide's 4f shell in the core, it uses pslibrary's PAW files with an added f projector. That projector was set by agreement with VASP, so a repeat in VASP isn't wholly independent. "}, "run_times": ["melt and quench of 2 cells with the learned potential PET-MAD, 64 runs (177 atoms): 2,281 to 5,021 s each on 4 vCPUs (AMD EPYC, Intel Xeon).", "r²SCAN relaxation in our DFT code, 128 runs (177 atoms): 111 to 1,542 s each on 16 vCPUs (AMD EPYC, Intel Xeon).", "HSE06 single point in our DFT code, 4 runs (177 atoms): 526 to 774 s each on 16 vCPUs (AMD EPYC)."]}